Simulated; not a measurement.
{"formula": "Tl2IF", "space_group": "Pnma", "property": "orbital make-up of the electronic states", "method": {"name": "r²SCAN+rVV10, with Löwdin's projections of the states", "program": "our DFT code", "known_error": "In our tests on 61 crystals, our DFT code and VASP agreed within 0.05 eV on a centre and 1 point on a share nine times in ten, but another choice of orbitals often changes a share by 10 to 60% of itself, and typically moves a centre by 0.1 eV, or by 0.3 for an early metal's d and 0.7 for a metal's p."}, "notes": ["Our DFT code projects the states on free atoms' orbitals, made orthogonal by Löwdin's method, and our own script averages over energy, so counts and shares are approximate.", "A shell's centre is the mean energy of the middle 80% of its filled states, over all its element's atoms, and its marks are the means around their 10% and 90% points. Its count includes its share of the bonds, so a formally empty shell has one too.", "What a shell has below the lowest energy that is counted, as in the 2s bands of N, O and F, is left out, so its count can be short.", "Energies are from the valence-band top, and states are counted down to −12 eV, or −17 for Tl 6s. A shell may have gaps between its marks, so its centre is a mean and needn't be a level. Weight in a distant band can pull a mark far out, and the centre too.", "The shares of the highest filled and the lowest empty state are means over any states that are degenerate with them. Those within 0.3 eV can differ, since a flatter band nearby can outweigh that state.", "The rest of the states lies in shells that aren't named, such as most elements' outer s, or in no orbital, as between the atoms.", "These states are calculated without spin–orbit coupling, which would split I 5p and Tl 6p.", "The remaining notes are on the crystal's structure and ground state.", "Without spin–orbit coupling, the gap in r²SCAN+rVV10 of a halide of Tl or Pb is typically about 10% too narrow.", "With spin–orbit coupling a gap in r²SCAN+rVV10 is usually too narrow, so it needn't be nearer the real one than the gap without."], "values": {"filled_shells": {"Tl 6s": {"electrons_per_atom": 1.8, "centre_eV": -3.52, "lower_mark_eV": -5.4, "upper_mark_eV": -0.5}, "Tl 6p": {"electrons_per_atom": 0.8, "centre_eV": -3.38, "lower_mark_eV": -9.9, "upper_mark_eV": -1.0}, "I 5p": {"electrons_per_atom": 5.2, "centre_eV": -1.26, "lower_mark_eV": -3.1, "upper_mark_eV": -0.3}, "F 2p": {"electrons_per_atom": 5.6, "centre_eV": -3.32, "lower_mark_eV": -5.1, "upper_mark_eV": -1.7}}, "shares_within_0.3_eV_of_the_valence_band_top_percent": {"I 5p": 66, "Tl 6s": 26, "Tl 6p": 4, "F 2p": 4, "the rest": 1}, "shares_within_0.3_eV_of_the_conduction_band_bottom_percent": {"Tl 6p": 80, "I 5p": 3, "F 2p": 3, "Tl 6s": 2, "the rest": 12}, "shares_of_the_highest_filled_state_percent": {"I 5p": 64, "Tl 6s": 32, "F 2p": 3, "Tl 6p": 1}, "shares_of_the_lowest_empty_state_percent": {"Tl 6p": 85, "F 2p": 2, "Tl 6s": 1, "the rest": 11}}, "structure": {"cell": {"a": 8.077, "b": 4.851, "c": 12.025}, "sites": [["Tl", "4c", 0.1195, 0.25, 0.2168], ["Tl", "4c", 0.1636, 0.25, 0.5564], ["I", "4c", 0.16, 0.25, 0.8721], ["F", "4c", 0.4696, 0.25, 0.1036]], "relaxed_in": "r²SCAN+rVV10", "starting_structure": "a calculated one from the Alexandria database"}, "ground_state": {"method": "r²SCAN+rVV10", "program": "our DFT code", "energy_above_hull_meV_per_atom": 2, "magnetic_order": "none"}, "run_times": {"this_property": ["Our DFT code, r²SCAN+rVV10 single point with density of states (16 atoms, 45 k-points, 420-point k-mesh for the density of states): 35 s on 16 vCPUs (Intel Xeon)."]}}